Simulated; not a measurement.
{"formula": "CaMgGe2O6", "space_group": "C2/c", "property": "orbital make-up of the electronic states", "method": {"name": "r²SCAN, with Löwdin's projections of the states", "program": "our DFT code", "known_error": "In our tests on 61 crystals, our DFT code and VASP agreed within 0.05 eV on a centre and 1 point on a share nine times in ten, but another choice of orbitals often changes a share by 10 to 60% of itself, and typically moves a centre by 0.1 eV, or by 0.3 for an early metal's d and 0.7 for a metal's p."}, "notes": ["Our DFT code projects the states on free atoms' orbitals, made orthogonal by Löwdin's method, and our own script averages over energy, so counts and shares are approximate.", "A shell's centre is the mean energy of the middle 80% of its filled states, over all its element's atoms, and its marks are the means around their 10% and 90% points. Its count includes its share of the bonds, so a formally empty shell has one too.", "What a shell has below the lowest energy that is counted, as in the 2s bands of N, O and F, is left out, so its count can be short.", "Energies are from the valence-band top, and states are counted down to −12 eV, or −17 for Ge 4s. A shell may have gaps between its marks, so its centre is a mean and needn't be a level. Weight in a distant band can pull a mark far out, and the centre too.", "The shares of the highest filled and the lowest empty state are means over any states that are degenerate with them. Those within 0.3 eV can differ, since a flatter band nearby can outweigh that state.", "The empty d shell of Ca is projected on for the shares, and not for the counts.", "The d shell of Ca is wide enough to take in part of the neighbours' states, so its weight in the filled states can be too high.", "The remaining notes are on the crystal's structure and ground state.", "A crystal with this formula and space group has been made, but this one began from another, predicted structure, and needn't have the same arrangement of atoms.", "The gap in r²SCAN is typically 20 to 30% too narrow, by our tests."], "caution": "Some of these results are doubtful; see the notes after them.", "structure": {"cell": {"a": 9.822, "b": 9.624, "c": 5.257, "beta": 99.75}, "sites": [["Ca", "4e", 0, 0.0988, 0.25], ["Mg", "4e", 0, 0.7221, 0.25], ["Ge", "8f", 0.1973, 0.4098, 0.2764], ["O", "8f", 0.1113, 0.2781, 0.1023], ["O", "8f", 0.1238, 0.1036, 0.6614], ["O", "8f", 0.1467, 0.4329, 0.5918]], "relaxed_in": "r²SCAN", "starting_structure": "a calculated one from the Alexandria database"}, "values": {"filled_shells": {"Ge 4s": {"electrons_per_atom": 0.5, "centre_eV": -7.26, "lower_mark_eV": -8.2, "upper_mark_eV": -5.5}, "Ge 4p": {"electrons_per_atom": 1.0, "centre_eV": -4.11, "lower_mark_eV": -5.9, "upper_mark_eV": -2.3}, "O 2p": {"electrons_per_atom": 5.2, "centre_eV": -2.41, "lower_mark_eV": -5.5, "upper_mark_eV": -0.8}}, "shares_within_0.3_eV_of_the_valence_band_top_percent": {"O 2p": 97, "Ge 4p": 1, "the rest": 2}, "shares_within_0.3_eV_of_the_conduction_band_bottom_percent": {"Ge 4s": 27, "O 2p": 15, "Ge 4p": 3, "Ca 3d": 1, "the rest": 54}, "shares_of_the_highest_filled_state_percent": {"O 2p": 98, "the rest": 1}, "shares_of_the_lowest_empty_state_percent": {"Ge 4s": 26, "O 2p": 12, "Ge 4p": 3, "Ca 3d": 1, "the rest": 59}}, "ground_state": {"method": "r²SCAN", "program": "our DFT code", "energy_above_hull_meV_per_atom": 70, "magnetic_order": "none"}, "notes_on_the_results": {"notes": ["The rest of the states lies in shells that aren't named, such as most elements' outer s, or in no orbital, as between the atoms. At the conduction-band bottom it is so large that the named shells are a poor description. Most metals' empty p shells aren't projected on, so their neighbours' counts and shares take in part of that weight.", "The remaining notes are on the crystal's structure and ground state.", "The crystal lies 70 meV per atom above another structure of this formula, one from OQMD in space group C2/c too but with its atoms arranged differently."]}, "run_times": {"this_property": ["Our DFT code, r²SCAN single point with density of states, 2 runs (20 atoms, 80 k-points, 704-point k-mesh for the density of states): 27 to 31 s each on 16 vCPUs (AMD EPYC).", "Of these, the runs added for the analysis of the shells (methods run: r²SCAN) used 7.2 vCPU-minutes.", "Of these, the runs added for the analysis of the band edges (methods run: r²SCAN) used 8.3 vCPU-minutes.", "A calculation may also rest on runs that weren't added for it."]}}